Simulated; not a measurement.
{"formula": "Ca7Sb3O2", "space_group": "I4/mmm", "property": "electric field gradients and quadrupole couplings", "method": {"name": "r²SCAN", "program": "dft", "known_error": "In our tests on 74 crystals, 83 quadrupole couplings of various elements lay typically 10% from the measured ones, and within 25% four times in five, though small ones can be far off."}, "notes": ["The gradients are for atoms at rest. Vzz is the tensor's principal value of largest size. A coupling is the size of eQVzz/h, for the isotope's tabulated quadrupole moment Q (Stone, IAEA, INDC(NDS)-0833, 2021). A site's number counts its element's sites in the structure's order.", "Spin–orbit coupling is left out, which can move the gradients at and beside Sb. In our tests it moved some heavy elements' by next to nothing, and Bi's in Bi₂Se₃ by over half."], "caution": "Some of these results are doubtful; see the notes after them.", "values": {"sites": {"Ca1": {"Vzz_1e21_V_per_m2": -4.73, "asymmetry": 0.0, "isotope": "43Ca", "quadrupole_coupling_size_MHz": 4.67, "highest_NQR_line_MHz": 1.0}, "Ca2": {"Vzz_1e21_V_per_m2": -0.15, "asymmetry": 0.0, "isotope": "43Ca", "quadrupole_coupling_size_MHz": 0.144, "highest_NQR_line_MHz": 0.031}, "Ca3": {"Vzz_1e21_V_per_m2": -4.6, "asymmetry": 0.11, "isotope": "43Ca", "quadrupole_coupling_size_MHz": 4.54, "highest_NQR_line_MHz": 0.972}, "Sb1": {"Vzz_1e21_V_per_m2": 1.6, "asymmetry": 0.0, "Vzz_axis": "along c", "isotope": "121Sb", "quadrupole_coupling_size_MHz": 21.0, "highest_NQR_line_MHz": 6.3}, "Sb2": {"Vzz_1e21_V_per_m2": -2.39, "asymmetry": 0.0, "Vzz_axis": "along c (towards a neighbouring Ca)", "isotope": "121Sb", "quadrupole_coupling_size_MHz": 31.3, "highest_NQR_line_MHz": 9.39}, "O": {"Vzz_1e21_V_per_m2": 1.41, "asymmetry": 0.0, "isotope": "17O", "quadrupole_coupling_size_MHz": 0.875, "highest_NQR_line_MHz": 0.263}}}, "structure": {"cell": {"a": 4.708, "c": 26.18}, "sites": [["Ca", "2a", 0, 0, 0], ["Ca", "4e", 0, 0, 0.1993], ["Ca", "8g", 0, 0.5, 0.0939], ["Sb", "2b", 0, 0, 0.5], ["Sb", "4e", 0, 0, 0.3205], ["O", "4e", 0, 0, 0.0898]], "relaxed_in": "r²SCAN", "starting_structure": "a calculated one from the Alexandria database"}, "ground_state": {"method": "r²SCAN", "program": "dft", "energy_above_hull_meV_per_atom": 54, "magnetic_order": "none"}, "notes_on_the_results": {"notes": ["At Sb1, a coarser mesh of k-points changes the gradient by 5%.", "By Löwdin's projections, Sb1's p orbital along the axis of Vzz holds 1.38 electrons, and the two across it 1.39 each on average; Sb2's p orbital along the axis of Vzz holds 1.43 electrons, and the two across it 1.42 each on average. These counts move charge from anions to cations, so they compare only between sites with like neighbours, and to about 0.03 electron. In our tests an imbalance of under 0.2 electron followed the gradient poorly.", "At Ca1, Ca2, Ca3 and O, a coarser mesh of k-points may change the gradient by up to a quarter, or by 0.04 × 10²¹ V/m² where it is small."]}, "run_times": {"this_property": ["r²SCAN single point with electric field gradients (12 atoms, 675 k-points): 8 s on 16 vCPUs (AMD EPYC).", "r²SCAN single point with electric field gradients (12 atoms, 324 k-points): 20 s on 4 vCPUs (AMD EPYC).", "r²SCAN single point (12 atoms, 324 k-points): 28 s on 4 vCPUs (AMD EPYC).", "Together these used 5.3 vCPU-minutes."]}}